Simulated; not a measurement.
{"material": "amorphous SiO₂/largely crystalline HfO₂ with an oxide layer of 75% Sc and 25% Mo", "family": "dipole layers between amorphous silica and largely crystalline hafnia", "design": {"dopant": "Sc", "codopant": "Mo", "share": 25}, "added_cations_1e14_per_cm2": {"Mo": 1.81, "Sc": 5.44}, "method": "Learned potentials made this structure. NEP89 quenched the two films, and PET-MAD relaxed them, and then, with every mass set to 25 u, melted the middle of the stack at 5000 K, held it at 3200 K for 4.5 ps, cooled it to 1400 K in 9 ps and then to 100 K, and relaxed it. r²SCAN at 500 eV (PAW, Γ point, dipole correction) then relaxed it for up to 12 steps, towards 0.12 eV/Å. Atoms tagged 0 stayed where the potentials put them, and those tagged 2 moved as one body. The undoped stacks' and crystalline oxides' values were calculated beforehand in the DFT code, with the same PAW files. A threshold shift is the vacuum step of a blank, which is the same stack with a layer of HfO₂, less this stack's.", "check_against_measurements": "This method missed its check: for six elements, differences between mean shifts were 0.32 V off, where 0.25 was allowed and predicting no change gives 0.44. That supports a large change's direction, and not its size. The other quantities are unchecked. No measured shift was compared for Mo. Measured with Sc alone, in other stacks: −0.05 V for a whole film of its oxide, with fixed charge taken out (Adachi et al., ECS Transactions 11(4), 157, 2007).", "limits": "There is no silicon channel, gate metal or fixed charge, and the layer was put at the interface by hand. The potentials have no explicit long-range electrostatics. PET-MAD's energies favour large dipoles more than r²SCAN's do, so it probably exaggerates differences between layers. The slab's free faces can set its gap. The melt's height is fixed by an assumed volume for each oxide, which the added thickness mostly repeats.", "note": "This is one small glass. Its step scatters from glass to glass by 0.6 to 1.2 V, depending on the layer, so only the mean of many is a prediction. A state's shares are as the DFT code divides it among the atoms, and another division would give other shares.", "zero_of_the_shifts": "The blank only adds HfO₂ to HfO₂, which should shift nothing, yet its vacuum step lies 0.26 ± 0.05 V from that of the stack with no layer, for an unknown cause. So the zero of these shifts is unsure by about that much, and those from the blank were mostly more negative than the measured ones. This layer's mean shift is negative from the blank and positive from the stack with no layer, so the calculation doesn't show which way it moves a threshold.", "threshold_shift_of_all_cells_V": {"mean": -0.052, "standard_error": 0.078, "cells": 125, "mean_from_the_stack_with_no_layer": 0.204}, "r2SCAN": {"vacuum_step_hafnia_less_silica_eV": -1.937, "slab_gap_eV": 2.57, "highest_filled_state_shares": {"O": 0.96, "Si": 0.03, "Hf": 0.0, "Sc": 0.01, "Mo": 0.0}, "lowest_empty_state_shares": {"O": 0.41, "Si": 0.01, "Hf": 0.03, "Sc": 0.02, "Mo": 0.54}, "threshold_shift_V": 0.509, "largest_force_left_eV_per_angstrom": 0.136, "dopants": {"Mo": {"effective_coordination_number": 4.12, "oxygen_bond_angstrom": 1.8, "share_of_its_oxygens_on_Si": 0.11, "share_of_its_oxygens_on_Hf": 0.56}, "Sc": {"effective_coordination_number": 4.49, "oxygen_bond_angstrom": 2.04, "share_of_its_oxygens_on_Si": 0.28, "share_of_its_oxygens_on_Hf": 0.68}}, "Si_O_Si_bridges": 43, "oxygens_on_one_Si": 10, "O_O_bonds": 0}, "structure_from_the_learned_potentials": {"cell_angstrom": [10.5, 10.5, 29.0], "elements": "O Si Si Si O O O Si O O O Si Si O Si O Si Si Si O Si O O Si O O O Si Si O O O O O Si O O Si O O Si O O O O Si O O Si O O O O Si O Si O O O Si Si O O Si O O O O O O O O O O O O O O O Hf O O O Hf O O O Hf O O Hf O Hf O O O O Hf O O O Hf O O Hf O O Hf Hf Hf O O O Hf O Hf O O O O O Hf Hf Hf Hf O O O Hf Hf O O Hf O O O Hf Hf Hf O Hf O O O Sc O Sc Sc O Sc O O O O O O O Mo O O O Mo O Sc O Sc O", "tags": "00111100000110111001000110100110001110100111110011010100111110001101111012212111111212121221211121122221122121122121221212122111122212221121222111111111111111111111111", "positions_angstrom": [[3.377, 3.662, 5.803], [4.443, 4.417, 6.786], [7.177, 6.633, 8.953], [3.119, 10.44, 12.45], [9.19, 5.425, 13.498], [1.884, 7.69, 11.528], [4.053, 10.207, 8.251], [3.452, 9.07, 7.248], [10.32, 10.194, 5.616], [0.429, 7.787, 6.899], [9.6, 4.135, 7.114], [5.587, 7.238, 11.229], [4.628, 10.027, 9.875], [0.727, 4.237, 5.159], [5.325, 3.654, 12.395], [3.446, 0.095, 10.86], [0.77, 8.615, 12.215], [1.226, 7.245, 8.248], [0.24, 4.218, 8.233], [2.093, 5.575, 12.949], [5.361, 7.169, 6.731], [0.87, 9.965, 8.071], [9.397, 2.346, 5.125], [9.529, 8.601, 9.887], [0.685, 1.24, 9.946], [4.699, 8.564, 6.344], [8.256, 1.405, 11.445], [9.644, 3.925, 5.527], [10.428, 0.563, 8.746], [1.498, 10.041, 12.573], [9.231, 10.086, 9.296], [4.219, 6.012, 6.664], [7.773, 5.666, 7.758], [6.551, 6.678, 5.739], [0.798, 2.711, 10.582], [4.71, 3.976, 10.932], [10.34, 3.708, 9.699], [0.819, 9.331, 6.571], [4.343, 3.856, 13.693], [2.749, 7.837, 8.086], [1.814, 3.294, 6.005], [8.322, 7.636, 9.467], [3.217, 1.289, 13.341], [3.967, 9.268, 13.122], [6.668, 4.579, 12.665], [2.745, 6.329, 11.669], [6.019, 4.172, 6.394], [0.948, 5.666, 8.344], [6.696, 0.917, 11.669], [5.979, 0.4, 10.26], [9.992, 1.498, 7.493], [9.845, 8.76, 11.477], [1.41, 1.772, 5.595], [3.519, 4.149, 9.863], [2.364, 9.515, 6.12], [7.235, 5.285, 6.249], [4.31, 6.571, 12.038], [2.345, 3.122, 10.362], [0.4, 7.876, 9.46], [9.296, 1.803, 12.654], [7.973, 4.392, 13.588], [4.112, 3.984, 8.311], [5.928, 7.349, 8.259], [10.37, 1.303, 5.911], [6.403, 6.143, 10.298], [0.139, 2.563, 12.046], [1.483, 3.366, 7.603], [6.708, 10.384, 12.885], [4.961, 8.488, 10.338], [8.528, 2.902, 13.563], [2.831, 5.607, 10.205], [8.346, 4.826, 5.132], [1.662, 1.319, 20.244], [3.412, 5.304, 22.057], [10.41, 0.052, 22.054], [8.385, 1.322, 20.291], [6.91, 7.831, 21.867], [8.914, 7.438, 15.637], [2.914, 2.127, 17.53], [3.497, 8.732, 19.902], [0.332, 2.196, 17.82], [1.584, 6.564, 15.669], [3.867, 7.792, 18.184], [10.411, 3.83, 23.443], [8.513, 6.476, 20.245], [8.66, 2.536, 23.814], [2.71, 5.506, 17.754], [1.661, 1.166, 22.337], [2.089, 3.734, 19.454], [5.16, 7.788, 23.822], [3.412, 3.828, 23.44], [1.568, 8.934, 19.053], [5.163, 1.165, 22.337], [8.182, 9.065, 19.34], [10.331, 4.91, 17.156], [5.46, 9.088, 20.094], [3.41, 2.577, 21.854], [10.2, 2.043, 19.706], [5.317, 1.355, 20.278], [1.665, 4.976, 23.874], [3.411, 0.05, 22.051], [8.661, 6.422, 22.354], [1.66, 2.536, 23.808], [2.48, 9.076, 16.624], [10.293, 6.544, 14.708], [8.661, 10.232, 23.871], [10.412, 5.306, 22.061], [6.792, 7.55, 19.692], [10.41, 9.085, 23.449], [1.522, 3.783, 17.392], [0.352, 8.184, 13.735], [5.161, 2.534, 23.809], [10.404, 2.581, 21.856], [8.915, 5.527, 18.431], [5.162, 4.975, 23.872], [1.787, 7.347, 17.576], [10.402, 7.832, 21.868], [8.658, 7.789, 23.829], [6.872, 1.697, 18.243], [6.91, 2.579, 21.854], [2.081, 6.676, 20.149], [8.66, 1.169, 22.339], [6.842, 2.98, 19.631], [5.163, 6.417, 22.35], [6.912, 3.828, 23.442], [3.47, 10.49, 18.762], [9.68, 0.62, 13.656], [2.29, 3.725, 15.482], [1.404, 0.233, 17.696], [3.411, 9.084, 23.446], [6.913, 5.304, 22.059], [1.662, 10.231, 23.868], [3.34, 1.957, 15.187], [5.16, 10.231, 23.869], [1.658, 7.789, 23.821], [8.663, 4.977, 23.875], [3.435, 5.27, 19.609], [3.481, 2.014, 19.502], [6.911, 9.083, 23.448], [10.281, 0.101, 19.046], [1.661, 6.418, 22.351], [6.912, 0.051, 22.054], [3.409, 7.829, 21.866], [8.874, 3.755, 19.486], [5.791, 8.92, 13.652], [5.12, 6.397, 20.227], [0.462, 10.179, 14.688], [8.787, 8.544, 17.226], [1.678, 0.925, 15.642], [6.75, 0.085, 19.382], [6.959, 4.424, 17.948], [6.556, 7.688, 12.406], [4.406, 0.253, 15.868], [5.04, 8.125, 15.533], [6.06, 9.467, 17.632], [7.393, 4.535, 15.165], [5.225, 2.794, 16.097], [4.486, 9.22, 16.764], [4.876, 5.493, 16.061], [4.811, 3.701, 19.435], [5.826, 2.145, 12.267], [6.071, 4.281, 16.356], [10.364, 9.703, 16.567], [3.131, 5.273, 14.581], [7.502, 6.924, 17.902], [10.21, 8.771, 19.889], [10.204, 7.371, 18.251]]}, "structure_after_r2SCAN": {"cell_angstrom": [10.5, 10.5, 29.0], "elements": "O Si Si Si O O O Si O O O Si Si O Si O Si Si Si O Si O O Si O O O Si Si O O O O O Si O O Si O O Si O O O O Si O O Si O O O O Si O Si O O O Si Si O O Si O O O O O O O O O O O O O O O Hf O O O Hf O O O Hf O O Hf O Hf O O O O Hf O O O Hf O O Hf O O Hf Hf Hf O O O Hf O Hf O O O O O Hf Hf Hf Hf O O O Hf Hf O O Hf O O O Hf Hf Hf O Hf O O O Sc O Sc Sc O Sc O O O O O O O Mo O O O Mo O Sc O Sc O", "tags": "00111100000110111001000110100110001110100111110011010100111110001101111012212111111212121221211121122221122121122121221212122111122212221121222111111111111111111111111", "positions_angstrom": [[3.377, 3.662, 5.803], [4.443, 4.417, 6.786], [7.192, 6.652, 8.945], [3.216, 10.502, 12.375], [9.51, 5.352, 13.191], [1.965, 7.746, 11.442], [4.053, 10.207, 8.251], [3.452, 9.07, 7.248], [10.32, 10.194, 5.616], [0.429, 7.787, 6.899], [9.6, 4.135, 7.114], [5.629, 7.303, 11.226], [4.714, 10.058, 9.828], [0.727, 4.237, 5.159], [5.592, 3.756, 12.185], [3.582, 0.201, 10.811], [0.885, 8.721, 12.111], [1.226, 7.245, 8.248], [0.24, 4.218, 8.233], [2.135, 5.677, 12.986], [5.361, 7.169, 6.731], [0.87, 9.965, 8.071], [9.397, 2.346, 5.125], [9.539, 8.618, 9.885], [0.728, 1.24, 9.918], [4.699, 8.564, 6.344], [8.398, 1.316, 11.448], [9.644, 3.925, 5.527], [10.428, 0.563, 8.746], [1.576, 10.168, 12.428], [9.23, 10.098, 9.294], [4.219, 6.012, 6.664], [7.773, 5.666, 7.758], [6.551, 6.678, 5.739], [0.86, 2.701, 10.571], [4.835, 4.054, 10.795], [10.382, 3.7, 9.71], [0.819, 9.331, 6.571], [4.692, 4.07, 13.492], [2.749, 7.837, 8.086], [1.814, 3.294, 6.005], [8.328, 7.668, 9.456], [3.424, 1.302, 13.309], [3.947, 9.245, 13.037], [6.995, 4.598, 12.362], [2.798, 6.375, 11.655], [6.019, 4.172, 6.394], [0.948, 5.666, 8.344], [6.804, 0.915, 11.599], [6.115, 0.364, 10.186], [9.992, 1.498, 7.493], [9.911, 8.813, 11.464], [1.41, 1.772, 5.595], [3.549, 4.162, 9.852], [2.364, 9.515, 6.12], [7.235, 5.285, 6.249], [4.357, 6.6, 12.002], [2.412, 3.111, 10.383], [0.394, 7.87, 9.457], [9.408, 1.768, 12.66], [8.223, 4.428, 13.381], [4.112, 3.984, 8.311], [5.928, 7.349, 8.259], [10.37, 1.303, 5.911], [6.442, 6.204, 10.309], [0.244, 2.535, 12.05], [1.483, 3.366, 7.603], [6.675, 10.465, 12.874], [4.991, 8.523, 10.316], [8.639, 2.89, 13.542], [2.824, 5.592, 10.228], [8.346, 4.826, 5.132], [1.965, 0.933, 20.088], [3.7, 4.93, 21.902], [10.699, -0.322, 21.899], [8.637, 0.966, 20.128], [7.199, 7.457, 21.712], [9.486, 6.93, 15.559], [3.454, 1.932, 17.39], [3.77, 8.422, 19.783], [0.753, 1.816, 17.726], [1.862, 6.241, 15.602], [4.117, 7.436, 18.103], [10.7, 3.456, 23.287], [8.779, 6.112, 20.09], [8.948, 2.162, 23.659], [3.055, 5.156, 17.655], [1.95, 0.792, 22.181], [2.456, 3.362, 19.366], [5.449, 7.414, 23.667], [3.7, 3.454, 23.284], [1.815, 8.57, 18.996], [5.452, 0.791, 22.181], [8.436, 8.706, 19.169], [10.801, 4.596, 17.319], [5.732, 8.737, 19.964], [3.698, 2.203, 21.698], [10.48, 1.686, 19.563], [5.619, 0.973, 20.123], [1.954, 4.602, 23.718], [3.7, -0.324, 21.896], [8.95, 6.048, 22.199], [1.949, 2.162, 23.652], [2.694, 8.68, 16.563], [10.815, 6.38, 14.294], [8.95, 9.858, 23.715], [10.701, 4.932, 21.906], [7.062, 7.198, 19.52], [10.699, 8.711, 23.294], [1.92, 3.44, 17.298], [0.593, 8.238, 13.651], [5.45, 2.16, 23.653], [10.692, 2.207, 21.7], [9.192, 5.155, 18.311], [5.45, 4.601, 23.717], [1.994, 6.908, 17.55], [10.691, 7.458, 21.712], [8.947, 7.415, 23.674], [7.113, 1.321, 18.056], [7.198, 2.205, 21.699], [2.343, 6.275, 19.996], [8.949, 0.795, 22.184], [7.144, 2.591, 19.457], [5.452, 6.043, 22.195], [7.201, 3.454, 23.287], [3.738, 10.145, 18.588], [9.799, 0.616, 13.696], [2.671, 3.454, 15.374], [1.63, -0.19, 17.647], [3.7, 8.71, 23.29], [7.202, 4.93, 21.904], [1.951, 9.857, 23.712], [3.684, 1.648, 15.23], [5.449, 9.857, 23.713], [1.947, 7.415, 23.666], [8.952, 4.603, 23.719], [3.772, 4.909, 19.496], [3.805, 1.668, 19.367], [7.2, 8.709, 23.293], [10.519, -0.248, 18.956], [1.95, 6.044, 22.195], [7.201, -0.323, 21.899], [3.698, 7.455, 21.71], [9.153, 3.375, 19.348], [5.755, 9.001, 13.66], [5.436, 6.034, 20.09], [0.62, 10.129, 14.649], [9.087, 8.102, 17.013], [2.026, 0.604, 15.654], [7.01, -0.294, 19.166], [7.32, 4.019, 17.707], [6.565, 7.773, 12.422], [4.718, -0.159, 15.683], [5.088, 7.715, 15.347], [6.273, 9.001, 17.46], [7.594, 4.721, 14.917], [5.708, 2.538, 15.694], [4.664, 8.804, 16.636], [5.086, 5.172, 16.111], [5.16, 3.359, 19.346], [5.99, 2.222, 12.056], [6.409, 4.072, 16.117], [10.578, 9.445, 16.469], [3.422, 5.12, 14.552], [7.771, 6.548, 17.735], [10.422, 8.416, 19.772], [10.454, 7.052, 18.17]]}, "run_times": ["melt and quench of 2 cells with the learned potential PET-MAD, 64 runs (167 atoms): 2,486 to 5,265 s each on 4 vCPUs (AMD EPYC, Intel Xeon).", "r²SCAN relaxation, 127 runs (167 atoms): 100 to 968 s each on 16 vCPUs (AMD EPYC, Intel Xeon).", "HSE06 single point, 4 runs (167 atoms): 435 to 449 s each on 16 vCPUs (AMD EPYC)."]}